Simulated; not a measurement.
{"formula": "CuZn3O(PO4)2", "space_group": "C2/m", "property": "surface energy and band edges", "of": {"face": "(1 1 -1)", "termination": "O, with O (out of ZnO) at 0.20 Å, Zn (out of ZnO) at 0.40 Å and P at 0.98 Å beneath it as cut"}, "method": {"name": "r²SCAN on a slab, with HSE06 for the band edges that are marked so", "program": "dft", "known_error": "Magnets with a gap are untested, and on ten faces of other crystals ionisation energies were on average 0.8 eV too low in r²SCAN and 0.4 eV off in HSE06, and up to 1.7 and 1.1 too low."}, "notes": ["The slab was started in the crystal's magnetic order, and no other was tried at the face.", "The band edges are the crystal's own, and leave out the face's states in the gap.", "The moments are sizes, for each element's outermost atoms, however deep those lie. Each is within a sphere whose radius is about 0.4 of its atom's shortest bond, so a change in that bond at the face changes the value by that alone.", "The cut isn't flat, but goes round some atoms.", "The cut breaks 10.5 Zn–O (2.00 to 2.20 Å) and 7.0 Cu–O (2.04 to 2.46 Å) bonds per nm², for the two new faces together.", "The slab's atoms weren't shaken in DFT, so any distortion that orders the orbitals at the face may have been missed. In our tests with a U on six faces whose ions have a choice of orbitals, shaking lowered two surface energies, by 12 and 23%.", "The slab is bare and stoichiometric. A learned potential (PET-OMat) chose its cut and starting positions, from which r²SCAN relaxed it, with its middle held. A reconstruction may have been missed.", "The remaining notes are on the crystal's structure and ground state.", "r²SCAN can choose the wrong magnetic order, or give one to a crystal that really has none."], "caution": "The crystal's structure or ground state is in some doubt; see the notes after the results.", "structure": {"cell": {"a": 9.785, "b": 7.999, "c": 9.714, "beta": 119.28}, "sites": [["Cu", "4g", 0, 0.1893, 0], ["Zn", "4i", 0.1529, 0, 0.6111], ["Zn", "8j", 0.0115, 0.3044, 0.3317], ["P", "4i", 0.2415, 0, 0.3576], ["P", "4i", 0.2981, 0, 0.9989], ["O", "4h", 0, 0.179, 0.5], ["O", "4i", 0.1416, 0, 0.0055], ["O", "4i", 0.2666, 0, 0.8307], ["O", "4i", 0.3118, 0, 0.5431], ["O", "4i", 0.3821, 0, 0.3289], ["O", "8j", 0.1022, 0.3426, 0.9159], ["O", "8j", 0.1477, 0.1594, 0.2891]], "relaxed_in": "r²SCAN", "starting_structure": "a calculated one from the Materials Project", "slab": {"atoms": 180, "thickness_A": 17.4, "surface_cell": {"a": 9.86, "b": 12.58, "gamma": 112.7}}}, "values": {"surface_energy_J_per_m2": 0.58, "ionisation_energy_eV": 6.71, "electron_affinity_eV": 5.49, "ionisation_energy_hse06_eV": 7.68, "electron_affinity_hse06_eV": 4.18, "gap_at_face_eV": 0.98, "empty_surface_states_below_conduction_bottom_eV": 0.24, "tensile_surface_stress_averaged_over_directions_N_per_m": 3.2, "outer_atoms_move_out_from_slab_middle_A": {"O": 0.02}, "moment_within_spheres_of_topmost_atoms_μB": {"Cu": 0.65}, "their_moment_within_spheres_in_the_crystal_μB": {"Cu": 0.72}}, "ground_state": {"method": "r²SCAN", "program": "dft", "energy_above_hull_meV_per_atom": 36, "magnetic_order": "antiferromagnetic"}, "notes_on_the_results": {"notes": ["The remaining notes are on the crystal's structure and ground state.", "Without a U, the gap in r²SCAN of a compound with moments on an open d shell can be several times too narrow."]}, "run_times": {"this_property": ["The learned potential PET-OMat, first guess at the structure, which DFT may not use (60 atoms): 13 s on 4 vCPUs (AMD EPYC).", "The learned potential PET-OMat, screening and relaxations of candidate slabs, 6 runs: from 12 s (at most 96 atoms) to 29 min (at most 200 atoms, 10 faces) on 16 vCPUs (AMD EPYC), summing to 48 min.", "r²SCAN relaxation in a fixed cell, 6 runs (spin-polarised, cell with vacuum): from 2.4 min (120 atoms, 4 k-points, 8 steps) to 11 min (300 atoms, 3 k-points, 9 steps) on 16 vCPUs (AMD EPYC), summing to 31 min.", "r²SCAN single point, 11 runs (spin-polarised): from 23 s (60 atoms, 30 k-points) to 8.6 min (300 atoms, 6 k-points, cell with vacuum) on 16 vCPUs, summing to 29 min.", "r²SCAN single point with band energies, 4 runs (spin-polarised): from 20 s (60 atoms, 20 k-points, bands at 1 k-point) to 17 min (300 atoms, 6 k-points, bands at 17 k-points, cell with vacuum) on 16 vCPUs, summing to 31 min.", "HSE06 single point with band energies (60 atoms, 12 k-points, bands at 4 k-points, spin-polarised): 90 s on 32 vCPUs (AMD EPYC).", "HSE06 single point, 2 runs (120 atoms, spin-polarised, cell with vacuum): 5.0 min (2 k-points) and 14 min (4 k-points) on 16 vCPUs (AMD EPYC).", "Together these used 43 vCPU-hours.", "These runs were for 3 cuts of its faces together."]}}